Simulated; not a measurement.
{"formula": "Cu2MnAl", "space_group": "Fm-3m", "property": "an error bar on a formation energy", "method": {"name": "BEEF-vdW's ensemble, starting from the crystal as relaxed in r²SCAN", "program": "VASP 6.6.1", "settings": {"compare": "elements"}, "run_in": "BEEF-vdW", "as_run": ["Energies in BEEF-vdW, by VASP. Each spread is one standard deviation over its ensemble of functionals, with the structures and densities held.", "The crystal was relaxed again in BEEF-vdW, from its ground state's magnetic order, and its volume grew by 3.8%."], "by_quantity": ["formation energy: BEEF-vdW, with its ensemble's spread"], "in_general": "The crystal, its elements and competing phases are relaxed in BEEF-vdW, which has an ensemble of variants (Wellendorff et al., 2012). All variants are GGAs with the same dispersion, so their spread misses shared errors. Of our 124 nonmagnetic compounds, 65% had a measured enthalpy within one spread. BEEF-vdW's formation enthalpies averaged 0.18 eV per atom too shallow for insulators, 0.12 for carbides, nitrides and borides, and about right for intermetallics. VASP gives the energies, their parts, forces and stresses, and ASE makes the ensemble's members from the parts. Our own scripts step the structures to their minima, take differences between phases, and work out the members' spread and shares."}, "notes": ["Energies in BEEF-vdW, by VASP. Each spread is one standard deviation over its ensemble of functionals, with the structures and densities held.", "It wasn't set against any competing phase.", "All the ensemble's functionals are GGAs, so its spread leaves out what a U or exact exchange would do to d or f electrons with moments. Our 124 test compounds had no moments."], "structure": {"cell": {"a": 5.907}, "sites": [["Cu", "8c", 0.25, 0.25, 0.25], ["Mn", "4a", 0, 0, 0], ["Al", "4b", 0.5, 0.5, 0.5]], "relaxed_in": "r²SCAN", "starting_structure": "a measured one from the Crystallography Open Database"}, "values": {"formation_energy_in_BEEF-vdW_in_eV_per_atom": -0.156, "spread_of_the_formation_energy_over_BEEF-vdW's_ensemble_in_eV_per_atom": 0.063}, "notes_on_the_results": {"notes": ["The crystal was relaxed again in BEEF-vdW, from its ground state's magnetic order, and its volume grew by 3.8%.", "Formation energy: −0.156 eV per atom, with a spread of 0.063, from fcc Cu (space group Fm-3m), α-Mn (space group I-43m, taken as ferrimagnetic, unlike the real metal) and fcc Al (space group Fm-3m)."], "on_the_method": {"uncertainty_of_the_calculation": {"formation energy": "0.06 eV per atom"}}}, "run_times": {"this_calculation": ["VASP, BEEF-vdW single point (4 atoms, 5×5×5 k-mesh, spin-polarised, light settings): 19 s on 16 vCPUs (Intel Xeon).", "The learned potential PET-OMat, finite-difference Hessian to precondition DFT's relaxation, 2 runs (4 atoms): 9 to 11 s each on 4 vCPUs (Intel Xeon).", "VASP, BEEF-vdW relaxation, 2 runs (4 atoms, spin-polarised, 3 steps): 1.7 min (7×7×7 k-mesh) and 2.5 min (13×13×13 k-mesh) on 16 vCPUs.", "VASP, BEEF-vdW single point with its error ensemble, 3 runs: from 12 s (1 atom, 20×20×20 k-mesh) to 73 s (4 atoms, 13×13×13 k-mesh, spin-polarised) on 16 vCPUs (AMD EPYC), summing to 1.7 min.", "VASP, BEEF-vdW single point with its error ensemble (29 atoms, 6×6×6 k-mesh, spin-polarised): 30 min on 32 vCPUs (AMD EPYC).", "Together these used 18 vCPU-hours."]}}